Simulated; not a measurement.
{"formula": "C6H18FeHgN4S5Sb2", "space_group": "P-1", "property": "effective masses", "method": {"name": "r²SCAN+rVV10 without spin–orbit coupling or phonons, as the bare bands' conductivity masses, averaged over each edge's carriers at 300 K", "program": "The DFT code and BoltzTraP2 26.3.1"}, "notes": ["A carrier's mass is the harmonic mean over directions.", "The distance to the next band is the least at one k-point, among the states within 0.1 eV of the edge.", "The moments are held in their order, which a real crystal may have lost at 300 K. Another order, even of nearly the same energy, can halve or double a heavy mass.", "Values are capped at 50 mₑ. A heavier mass is only rough, and the interpolation's noise can make it far too light.", "Coordinates of k are in the reciprocal axes of the conventional cell.", "The remaining notes are on the crystal's structure and ground state.", "Without a U, the gap in r²SCAN+rVV10 of a compound with moments on an open d shell can be several times too narrow.", "r²SCAN+rVV10 can choose the wrong magnetic order, or give one to a crystal that really has none."], "caution": "Some of these results are doubtful; see the notes after them.", "structure": {"cell": {"a": 7.328, "b": 10.441, "c": 12.285, "alpha": 68.87, "beta": 78.32, "gamma": 86.24}, "sites": [["N", "2i", 0.0013, 0.2702, 0.2858], ["N", "2i", 0.1482, 0.9508, 0.2597], ["N", "2i", 0.2162, 0.2133, 0.0875], ["N", "2i", 0.4865, 0.2185, 0.2162], ["H", "2i", -0.0089, 0.1076, 0.0769], ["H", "2i", 0.0066, 0.9353, 0.2845], ["H", "2i", 0.0411, 0.3595, -0.0136], ["H", "2i", 0.0475, 0.3587, 0.29], ["H", "2i", 0.1036, 0.768, 0.6423], ["H", "2i", 0.1625, 0.6081, 0.8388], ["H", "2i", 0.1491, 0.7851, 0.8172], ["H", "2i", 0.1471, 0.8838, 0.1145], ["H", "2i", 0.1713, 0.4206, 0.0648], ["H", "2i", 0.1877, 0.1207, 0.9629], ["H", "2i", 0.2064, 0.8652, 0.3118], ["H", "2i", 0.3572, 0.956, 0.1155], ["H", "2i", 0.3484, 0.6652, 0.9533], ["H", "2i", 0.4142, 0.3231, 0.9325], ["H", "2i", 0.4253, 0.8631, 0.7776], ["H", "2i", 0.4431, 0.4104, 0.0945], ["H", "2i", 0.4822, 0.1588, 0.0198], ["H", "2i", 0.4753, 0.7304, 0.7348], ["Hg", "2i", 0.1705, 0.3391, 0.7232], ["Fe", "2i", 0.216, 0.1288, 0.2897], ["Sb", "2i", 0.2941, 0.5749, 0.3708], ["Sb", "2i", 0.4301, 0.1761, 0.5304], ["C", "2i", 0.0691, 0.6963, 0.8255], ["C", "2i", 0.0925, 0.3326, 0.07], ["C", "2i", 0.1435, 0.1046, 0.0578], ["C", "2i", 0.2055, 0.9655, 0.1333], ["C", "2i", 0.4089, 0.252, 0.0243], ["C", "2i", 0.494, 0.6866, 0.9081], ["S", "2i", 0.1519, 0.6031, 0.1991], ["S", "2i", 0.1478, 0.35, 0.4972], ["S", "2i", 0.2546, 0.0153, 0.4868], ["S", "2i", 0.3242, 0.1009, 0.7461], ["S", "2i", 0.413, 0.5144, 0.7005]], "relaxed_in": "r²SCAN+rVV10", "starting_structure": "a measured one from the Crystallography Open Database"}, "values": {"electron_mass_mₑ": "over 50", "electron_masses_by_direction_mₑ": {"at 6° from [1−10]": 26, "at 25° from [110]": "over 50", "at 2° from the normal to the ab plane": "over 50"}, "electron_mass_within_layers_mₑ": 41, "electron_density_of_states_mass_mₑ": 14, "effective_density_of_conduction_states_at_300_K_per_cm3": 1.3e+21, "conduction_bottom_at": "near k = (−0.25, 0.03, 0.08)", "distance_to_the_next_conduction_band_of_its_spin_eV": 0.24, "hole_mass_mₑ": "over 50", "hole_masses_by_direction_mₑ": {"at 7° from b": "over 50", "at 13° from [1−11]": "over 50", "at 29° from [10−1]": "over 50"}, "hole_mass_within_layers_mₑ": "over 50", "hole_density_of_states_mass_mₑ": 18, "effective_density_of_valence_states_at_300_K_per_cm3": 1.9e+21, "valence_top_at": "zone-boundary point k = (0.5, −0.5, 0)", "distance_to_the_next_valence_band_of_its_spin_eV": 0.71}, "ground_state": {"method": "r²SCAN+rVV10", "program": "dft", "energy_above_hull_meV_per_atom": 98, "magnetic_order": "antiferromagnetic"}, "notes_on_the_results": {"notes": ["The conduction band comes within 0.02 eV of its bottom at a point near k = (0.23, −0.08, 0.26) too.", "Electrons, whose edge lies at a point near k = (−0.25, 0.03, 0.08): 26.2 mₑ at 6° from [1−10], 97 at 25° from [110] and 980 at 2° from the normal to the ab plane, with a harmonic mean of 61. Within the layers the mass runs from 26.2 mₑ at 6° from [1−10] to 97 at 25° from [110], with a harmonic mean of 41.3, or 34.4 with the heavier counted as 50. Their band comes within 0.02 eV of that edge at a point near k = (0.23, −0.08, 0.26), where the gap counts as direct. Their density-of-states mass, with all bands and valleys, is 14.2 mₑ. At the edge's own wavevector, the next band of its spin lies 0.35 eV higher. Among the states within 0.1 eV of the edge, that vertical distance falls to about 0.24 eV.", "The valence band comes within 0.02 eV of its top at a point near k = (0.23, −0.08, 0.26) too.", "Holes, whose edge lies at the zone-boundary point k = (0.5, −0.5, 0): 400 mₑ at 7° from b, 890 at 13° from [1−11] and 3400 at 29° from [10−1], with a harmonic mean of 770. Within the layers the mass runs from 400 mₑ at 4° from b to 1500 at 7° from a, with a harmonic mean of 640. Their band comes within 0.02 eV of that edge at a point near k = (0.23, −0.08, 0.26), where the gap counts as direct. Their density-of-states mass, with all bands and valleys, is 18.0 mₑ. At the edge's own wavevector, the next band of its spin lies 0.75 eV lower. Among the states within 0.1 eV of the edge, that vertical distance falls to about 0.71 eV.", "HSE06 puts the conduction bottom at zone-boundary point k = (0.5, 0, 0.5), so the electrons' masses may differ from these.", "HSE06 puts the valence top at zone-boundary point k = (0.5, 0, 0.5), so the holes' masses may differ from these.", "The gap of these bands, 1.03 eV, is well under HSE06's, 2.70, but HSE06 can overstate the gaps of such compounds, so either may be the nearer."], "on_the_method": {"known_error": "We have no test on magnets or on bands as narrow as its electrons' and holes', whose masses depend strongly on the functional, and whose real carriers often hop as small polarons."}}, "run_times": {"this_property": ["r²SCAN+rVV10 single point with band energies, 6 runs (74 atoms, 48 k-points, spin-polarised): from 78 s (bands at 1 k-point) to 11 min (bands at 320 k-points) on 16 vCPUs (AMD EPYC), summing to 34 min.", "BoltzTraP2, band interpolation and Boltzmann transport (74 atoms, 8 bands, 421 irreducible k-points): 3 s on 4 vCPUs (AMD EPYC).", "Together these used 9.1 vCPU-hours."]}}